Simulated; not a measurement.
{"formula": "Y5AsTe4", "space_group": "I4/mmm", "property": "optical response and colour of a metal", "method": {"name": "r²SCAN+rVV10", "program": "dft", "known_error": "In our tests on 21 metals, its reflectance near 633 nm missed the measured one by 4 percentage points in the median, but by 19 to 28 in copper, TiN and AuAl₂, and in an earlier test by 38 in VN."}, "notes": ["The spectrum is that of independent particles, without local fields or spin–orbit coupling. The free electrons' damping isn't calculated, but taken as 0.1 eV. The transitions between bands are smeared by 0.1 eV, and their lifetimes, which would smooth peaks and dips, are left out.", "A reflectance is a flat surface's at normal incidence, and the colour is that of its mirror reflection in daylight. They and ε are means over polarisations. The film is free-standing and has that mean ε, and the sunlight is AM1.5G. The sphere is far smaller than the wavelength, and a value for a range is a mean over photon energy. The dip is the lowest clear local minimum from 390 to 750 nm, and its place is only rough.", "The lowest plasmon is taken as the first energy at which ε₁ rises through zero with an ε₂ under 2, or under 5 if that zero is sharp. The strongest peak of energy loss can lie far higher. Over 8 eV ε₁ often grazes zero, so the plasmon can be many eV wide, and another zero could have counted. Its energy hasn't been tested against measurement."], "values": {"unscreened_plasma_energy_of_free_electrons_eV": 3.76, "least_unscreened_plasma_energy_over_polarisations_eV": 1.58, "polarisation_of_plasmon_and_onset": "across c", "lowest_plasmon_eV": 16.14, "interband_onset_eV": null, "reflectance_percent": {"450 nm": 24, "550 nm": 21, "633 nm": 23, "650 nm": 25}, "permittivity_at_633_nm": {"ε1": 2.4, "ε2": 5.8}, "dip_in_reflectance": {"wavelength_nm": 530, "reflectance_percent": 20}, "interband_ε2": {"0.5 eV": 22, "0.75 eV": 12, "1 eV": 8.3, "1.25 eV": 8.6, "1.5 eV": 7.3, "2 eV": 5.5, "3 eV": 4.6, "5 eV": 8.9}, "colour_CIELAB": {"L*": 53, "a*": 4, "b*": -4, "C*": 5}, "sunlight_absorbed_by_an_opaque_piece_percent": 56, "daylight_through_a_10_nm_film_percent": 62, "width_of_hyperbolic_range_eV": 0.53, "absorption_of_a_small_sphere_in_water_um2_per_um3": {"400 to 700 nm": 14, "700 to 1350 nm": 17}, "mean_interband_ε2_from_800_to_2500_nm": 10}, "structure": {"cell": {"a": 4.24, "c": 31.24}, "sites": [["Y", "2a", 0, 0, 0], ["Y", "4e", 0, 0, 0.2111], ["Y", "4e", 0, 0, 0.4118], ["As", "2b", 0, 0, 0.5], ["Te", "4e", 0, 0, 0.1021], ["Te", "4e", 0, 0, 0.3095]], "relaxed_in": "r²SCAN+rVV10", "starting_structure": "a calculated one from the Alexandria database"}, "ground_state": {"method": "r²SCAN+rVV10", "program": "dft", "energy_above_hull_meV_per_atom": 35, "magnetic_order": "none"}, "notes_on_the_results": {"notes": ["The free electrons' plasma energy is 3.76 eV (4.5 across c and 1.6 along c). The plasmon is given for light polarised across c, where the crystal conducts best. That polarisation's ε₁ first rises through zero at 1.86 eV, but with an ε₂ of 2.2 that is too damped to count as a plasmon. With such a loss a zero counts only if its width is under a fifth of its energy, and this one's width is 0.38 eV. The lowest zero that is sharp, or has little loss, is the plasmon at 16.14 eV.", "Up to 8 eV, the mean ε₂ of the transitions between bands has a local peak of 11 at 4.6 eV. For light polarised across c, the ε₂ of the transitions between bands is already over 1 at 0.3 eV, the lowest energy that is looked at, so no onset is given. A clear window, in which it stays under 1 just above the plasmon, is looked for only where the plasmon lies under 5 eV.", "At 633 nm, by axis, ε is 1.1 + 2.2i across c and 5.0 + 13i along c. Depending on the polarisation, it reflects 13% across c and 42% along c, a contrast of 29 points.", "Between 0.5 and 5 eV, a small sphere of it in water absorbs with its most prominent peak at 1.65 eV, where its cross-section for each volume is 46 μm² per μm³ and ε is −3.1 + 2.6i for the polarisation that absorbs most. The sphere's plasmon needs ε₁ near −3.5 and a small ε₂.", "From 0.80 eV to 1.33 eV the crystal is hyperbolic: ε₁ is negative for one polarisation and positive for another, and in both larger in size than ε₂. The loss matters least at 1.24 eV, where ε is −12 + 7.7i across c and 19 + 12i along c. Its lower end is set by the positive ε₁, and just beyond it ε is 6.0 + 6.2i along c. Its upper end is set by the positive ε₁, and just beyond it ε is 16 + 16i along c."]}, "run_times": {"this_property": ["r²SCAN+rVV10 single point with independent-particle optics (10 atoms, 200 k-points, 171 bands, k·p interpolation between the k-points): 1.8 min on 4 vCPUs (AMD EPYC)."]}}